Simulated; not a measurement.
{"material": "amorphous SiO₂/largely crystalline HfO₂ with an oxide layer of Hg, at 10.9×10¹⁴ cations/cm²", "family": "thinner and thicker dipole layers between amorphous silica and largely crystalline hafnia", "design": {"dopant": "Hg", "codopant": null, "share": 50, "cations": 12}, "added_cations_1e14_per_cm2": {"Hg": 10.88}, "method": "Learned potentials made this structure. NEP89 quenched the two films, and PET-MAD relaxed them, and then, with every mass set to 25 u, melted the middle of the stack at 5000 K, held it at 3200 K for 4.5 ps, cooled it to 1400 K in 9 ps and then to 100 K, and relaxed it. r²SCAN at 500 eV (PAW, Γ point, dipole correction) then relaxed it for up to 12 steps, towards 0.12 eV/Å. Atoms tagged 0 stayed where the potentials put them, and those tagged 2 moved as one body. The undoped stacks' and crystalline oxides' values were calculated beforehand in the DFT code, with the same PAW files. A threshold shift is the vacuum step of a blank, which is the same stack with a layer of HfO₂, less this stack's. The blank's layer has as many cations as this one. What HSE06 adds to the blank is taken from a blank with eight. No cell was tested for whether bonds still join the silica to the hafnia.", "check_against_measurements": "At this dose the method failed its check. With La, Al and Y, mean shifts from the blank were 0.37 V off, where predicting no shift gives 0.29, though the three came out in the measured order. From the stack with no layer, which wasn't the check's zero, they were 0.20 V off. The measured values were interpolated or scaled from other doses, and the other elements and quantities are unchecked at this one. No measured shift was compared for Hg.", "limits": "There is no silicon channel, gate metal or fixed charge, and the layer was put at the interface by hand. The potentials have no explicit long-range electrostatics. PET-MAD's energies favour large dipoles more than r²SCAN's do, so it probably exaggerates differences between layers. The slab's free faces can set its gap. The melt's height is fixed by an assumed volume for each oxide, which the added thickness mostly repeats.", "note": "This is one small glass. Its step scatters from glass to glass by 0.6 to 1.2 V, depending on the layer, so only the mean of many is a prediction. A state's shares are as the DFT code divides it among the atoms, and another division would give other shares.", "zero_of_the_shifts": "The blank only adds HfO₂ to HfO₂, which should shift nothing, yet its vacuum step lies 0.41 ± 0.05 V from that of the stack with no layer, for an unknown cause. So the zero of these shifts is unsure by about that much, and those from the blank were mostly more negative than the measured ones.", "r2SCAN": {"vacuum_step_hafnia_less_silica_eV": -1.717, "slab_gap_eV": 2.002, "highest_filled_state_shares": {"O": 0.7, "Si": 0.03, "Hf": 0.0, "Hg": 0.27}, "lowest_empty_state_shares": {"O": 0.49, "Si": 0.01, "Hf": 0.04, "Hg": 0.46}, "threshold_shift_V": -0.83, "largest_force_left_eV_per_angstrom": 0.103, "dopants": {"Hg": {"effective_coordination_number": 2.44, "oxygen_bond_angstrom": 2.113, "share_of_its_oxygens_on_Si": 0.58, "share_of_its_oxygens_on_Hf": 0.42}}, "Si_O_Si_bridges": 40, "oxygens_on_one_Si": 16, "O_O_bonds": 1}, "structure_from_the_learned_potentials": {"cell_angstrom": [10.5, 10.5, 30.0], "elements": "O O Si O O O O Si Si O O Si O O O Si O O Si Si Si O O Si O O O Si O O Si Si O O O O O Si Si O O O Si Si O O Si O O Si O O O O O O O O O Si O Si Si O O O O Si Si O O Si Hf O O O Hf Hf O O O Hf O Hf O Hf Hf O O Hf Hf O O O O Hf O O O O Hf Hf O Hf Hf O O O O O O O O O Hf Hf Hf Hf O O O O O Hf O O Hf O O O O Hf O O O Hf Hf O O O Hf O O O Hg Hg Hg Hg Hg O Hg O O O O O O O Hg Hg O Hg O O Hg Hg Hg O", "tags": "100010111010110001101101111100110011101101010001000101011110010100001000112212121111212222222122211212122112112211121222122111111112122211221221111111111111111111111111", "positions_angstrom": [[10.209, 2.784, 10.775], [0.514, 7.755, 7.939], [7.578, 5.099, 5.977], [5.448, 2.96, 7.331], [6.975, 9.385, 12.609], [6.96, 9.418, 5.76], [9.002, 4.652, 16.055], [7.458, 5.334, 16.178], [2.859, 0.377, 9.539], [1.35, 4.02, 5.393], [5.66, 9.439, 17.487], [0.034, 3.964, 6.377], [1.74, 1.276, 10.298], [9.542, 9.477, 12.082], [3.249, 5.728, 5.623], [6.077, 6.374, 8.231], [7.47, 6.648, 5.403], [9.9, 6.293, 9.697], [1.169, 2.382, 11.35], [3.808, 7.034, 6.387], [8.646, 3.026, 11.069], [8.324, 4.6, 10.811], [5.039, 7.69, 5.558], [5.574, 9.74, 13.31], [1.63, 4.914, 11.745], [7.736, 2.041, 10.085], [4.93, 0.678, 12.919], [5.176, 4.976, 10.583], [6.71, 7.757, 7.664], [0.316, 5.029, 7.569], [7.91, 0.648, 9.207], [8.124, 8.993, 11.508], [4.504, 6.445, 7.761], [2.979, 3.756, 7.464], [2.078, 9.662, 13.106], [1.074, 1.977, 12.901], [6.562, 4.842, 17.41], [4.164, 3.02, 8.288], [8.994, 6.076, 11.008], [3.49, 9.945, 10.734], [4.05, 3.232, 5.14], [1.972, 6.094, 9.366], [5.555, 2.891, 5.725], [5.224, 0.029, 16.316], [9.461, 0.794, 8.571], [3.743, 1.508, 8.697], [9.966, 0.881, 7.042], [7.808, 9.863, 10.166], [0.534, 10.145, 6.729], [2.902, 4.169, 5.873], [2.411, 9.718, 8.468], [6.129, 6.024, 9.784], [6.595, 4.036, 5.213], [5.895, 4.308, 11.856], [0.008, 2.388, 6.765], [6.861, 4.943, 14.72], [4.468, 8.64, 12.82], [3.984, 5.893, 11.112], [8.037, 7.395, 11.162], [0.559, 6.25, 8.58], [9.084, 4.483, 5.811], [3.055, 9.005, 12.027], [1.488, 8.949, 7.383], [4.625, 3.818, 9.602], [8.576, 0.774, 6.231], [6.12, 1.372, 5.55], [6.996, 5.216, 7.512], [7.029, 0.372, 6.486], [2.426, 6.15, 10.919], [2.605, 8.134, 6.497], [6.599, 0.377, 8.11], [6.583, 7.89, 6.04], [4.066, 0.169, 20.724], [2.799, 8.982, 21.219], [6.484, 5.517, 24.852], [1.565, 0.269, 23.046], [4.234, 3.814, 20.636], [2.676, 9.016, 23.328], [0.462, 3.482, 19.472], [9.341, 3.767, 22.847], [5.409, 5.511, 20.898], [1.635, 5.437, 19.426], [0.132, 10.485, 19.034], [9.465, 3.952, 20.736], [4.041, 2.019, 24.816], [1.475, 8.929, 19.638], [0.089, 0.266, 24.433], [4.095, 0.27, 22.852], [9.29, 2.019, 24.807], [2.678, 2.019, 23.336], [7.926, 5.516, 23.324], [9.288, 5.522, 24.803], [6.485, 9.012, 24.852], [6.025, 3.398, 19.612], [1.232, 2.017, 24.86], [5.34, 0.263, 24.437], [4.092, 3.766, 22.852], [8.031, 9.042, 21.154], [0.074, 8.988, 21.067], [6.811, 3.764, 23.045], [4.211, 7.156, 20.656], [5.339, 7.264, 24.43], [0.179, 5.639, 20.889], [5.339, 3.765, 24.438], [7.927, 2.016, 23.329], [8.099, 5.535, 21.198], [2.89, 5.469, 21.209], [1.562, 3.767, 23.046], [2.883, 10.378, 19.088], [7.941, 7.345, 19.241], [9.339, 7.266, 22.841], [6.812, 0.265, 23.042], [0.883, 2.43, 16.706], [8.628, 2.184, 17.714], [6.831, 1.832, 18.533], [0.087, 3.767, 24.435], [10.002, 3.582, 17.638], [2.676, 5.518, 23.33], [1.231, 5.519, 24.854], [9.343, 0.27, 22.845], [9.512, 10.256, 15.122], [4.09, 7.264, 22.846], [6.484, 2.013, 24.856], [6.568, 8.962, 19.303], [8.615, 2.03, 21.006], [3.168, 4.18, 19.032], [9.245, 0.1, 20.597], [2.207, 3.695, 11.101], [5.925, 1.422, 16.819], [0.707, 7.476, 15.295], [5.641, 0.639, 19.682], [0.087, 7.266, 24.427], [0.162, 7.434, 18.998], [1.558, 7.267, 23.035], [4.042, 9.015, 24.802], [7.926, 9.016, 23.322], [6.803, 5.513, 19.371], [3.627, 0.271, 16.05], [6.81, 7.266, 23.035], [1.233, 9.014, 24.852], [9.388, 7.274, 20.687], [9.291, 9.017, 24.797], [4.04, 5.519, 24.807], [9.894, 6.067, 12.375], [9.426, 5.091, 14.035], [9.875, 0.069, 17.065], [0.03, 8.497, 13.593], [2.578, 1.077, 14.212], [2.23, 1.354, 17.79], [5.282, 8.905, 20.833], [2.81, 7.537, 15.635], [7.949, 0.011, 19.01], [5.819, 9.82, 14.934], [3.157, 3.602, 14.541], [8.31, 2.696, 12.634], [2.246, 7.638, 11.543], [8.672, 4.565, 18.974], [3.31, 2.02, 21.151], [9.092, 1.215, 13.801], [5.327, 7.38, 16.295], [5.487, 7.122, 18.989], [2.141, 4.506, 16.006], [2.689, 7.241, 19.267], [7.65, 6.957, 16.277], [4.996, 4.31, 14.625], [5.558, 2.406, 12.252], [9.752, 7.389, 16.947], [0.932, 5.258, 17.47]]}, "structure_after_r2SCAN": {"cell_angstrom": [10.5, 10.5, 30.0], "elements": "O O Si O O O O Si Si O O Si O O O Si O O Si Si Si O O Si O O O Si O O Si Si O O O O O Si Si O O O Si Si O O Si O O Si O O O O O O O O O Si O Si Si O O O O Si Si O O Si Hf O O O Hf Hf O O O Hf O Hf O Hf Hf O O Hf Hf O O O O Hf O O O O Hf Hf O Hf Hf O O O O O O O O O Hf Hf Hf Hf O O O O O Hf O O Hf O O O O Hf O O O Hf Hf O O O Hf O O O Hg Hg Hg Hg Hg O Hg O O O O O O O Hg Hg O Hg O O Hg Hg Hg O", "tags": "100010111010110001101101111100110011101101010001000101011110010100001000112212121111212222222122211212122112112211121222122111111112122211221221111111111111111111111111", "positions_angstrom": [[10.174, 2.856, 10.639], [0.514, 7.755, 7.939], [7.578, 5.099, 5.977], [5.448, 2.96, 7.331], [6.988, 9.381, 12.571], [6.96, 9.418, 5.76], [8.646, 4.5, 15.815], [7.167, 5.299, 15.876], [2.831, 0.392, 9.518], [1.35, 4.02, 5.393], [5.327, 9.362, 17.3], [0.034, 3.964, 6.377], [1.682, 1.303, 10.212], [9.546, 9.466, 11.938], [3.249, 5.728, 5.623], [6.077, 6.374, 8.231], [7.47, 6.648, 5.403], [9.88, 6.316, 9.662], [1.099, 2.401, 11.252], [3.808, 7.034, 6.387], [8.616, 3.063, 10.972], [8.266, 4.622, 10.701], [5.039, 7.69, 5.558], [5.547, 9.729, 13.191], [1.603, 4.9, 11.732], [7.705, 2.044, 10.042], [4.903, 0.646, 12.756], [5.164, 4.981, 10.569], [6.71, 7.757, 7.664], [0.316, 5.029, 7.569], [7.904, 0.65, 9.182], [8.099, 8.984, 11.439], [4.504, 6.445, 7.761], [2.979, 3.756, 7.464], [2.087, 9.557, 13.155], [0.93, 1.944, 12.779], [6.211, 4.885, 17.088], [4.164, 3.02, 8.288], [8.952, 6.08, 10.941], [3.409, 9.969, 10.738], [4.05, 3.232, 5.14], [1.972, 6.066, 9.352], [5.555, 2.891, 5.725], [4.987, -0.007, 16.154], [9.461, 0.794, 8.571], [3.743, 1.508, 8.697], [9.966, 0.881, 7.042], [7.768, 9.863, 10.122], [0.534, 10.145, 6.729], [2.902, 4.169, 5.873], [2.411, 9.718, 8.468], [6.1, 6.048, 9.786], [6.595, 4.036, 5.213], [5.91, 4.286, 11.806], [0.008, 2.388, 6.765], [6.578, 4.973, 14.407], [4.478, 8.602, 12.69], [3.963, 5.861, 11.144], [7.997, 7.389, 11.115], [0.559, 6.25, 8.58], [9.084, 4.483, 5.811], [3.022, 8.977, 11.996], [1.488, 8.949, 7.383], [4.607, 3.829, 9.592], [8.576, 0.774, 6.231], [6.12, 1.372, 5.55], [6.996, 5.216, 7.512], [7.029, 0.372, 6.486], [2.412, 6.129, 10.906], [2.605, 8.134, 6.497], [6.599, 0.377, 8.11], [6.583, 7.89, 6.04], [3.706, 0.045, 20.432], [2.412, 8.858, 20.925], [6.072, 5.371, 24.552], [1.153, 0.123, 22.746], [3.834, 3.676, 20.335], [2.264, 8.87, 23.028], [0.077, 3.35, 19.196], [8.93, 3.621, 22.548], [4.998, 5.38, 20.618], [1.253, 5.306, 19.146], [-0.192, 10.402, 18.814], [9.069, 3.815, 20.438], [3.63, 1.873, 24.516], [1.106, 8.809, 19.363], [-0.322, 0.12, 24.133], [3.683, 0.124, 22.552], [8.878, 1.872, 24.508], [2.267, 1.873, 23.037], [7.514, 5.37, 23.024], [8.877, 5.376, 24.504], [6.074, 8.866, 24.553], [5.633, 3.307, 19.324], [0.821, 1.871, 24.56], [4.929, 0.117, 24.137], [3.68, 3.62, 22.553], [7.646, 8.891, 20.868], [-0.301, 8.844, 20.799], [6.399, 3.618, 22.745], [3.822, 7.032, 20.365], [4.927, 7.118, 24.131], [-0.224, 5.511, 20.58], [4.928, 3.619, 24.138], [7.516, 1.87, 23.03], [7.706, 5.395, 20.894], [2.485, 5.316, 20.907], [1.15, 3.621, 22.747], [2.541, 10.242, 18.784], [7.576, 7.191, 18.947], [8.928, 7.12, 22.541], [6.4, 0.119, 22.743], [0.59, 2.339, 16.412], [8.351, 1.968, 17.415], [6.59, 1.725, 18.395], [-0.325, 3.621, 24.136], [9.652, 3.419, 17.353], [2.264, 5.372, 23.03], [0.82, 5.373, 24.554], [8.932, 0.124, 22.546], [9.333, 10.156, 14.885], [3.678, 7.118, 22.546], [6.073, 1.867, 24.557], [6.215, 8.821, 19.076], [8.176, 1.888, 20.655], [2.769, 4.028, 18.726], [8.881, -0.048, 20.327], [2.184, 3.688, 11.094], [5.661, 1.372, 16.698], [0.577, 7.372, 15.113], [5.343, 0.548, 19.51], [-0.325, 7.12, 24.128], [-0.22, 7.34, 18.718], [1.147, 7.121, 22.736], [3.63, 8.868, 24.503], [7.514, 8.869, 23.022], [6.398, 5.383, 19.092], [3.409, 0.224, 15.83], [6.398, 7.12, 22.735], [0.822, 8.867, 24.553], [9.004, 7.14, 20.395], [8.879, 8.871, 24.498], [3.628, 5.373, 24.508], [9.851, 6.026, 12.3], [9.247, 4.99, 13.872], [9.6, -0.053, 16.842], [-0.076, 8.449, 13.467], [2.404, 1.112, 14.098], [1.896, 1.281, 17.561], [4.888, 8.776, 20.574], [2.67, 7.581, 15.319], [7.627, -0.159, 18.745], [5.712, 9.832, 14.816], [2.884, 3.582, 14.354], [8.312, 2.758, 12.55], [2.21, 7.618, 11.505], [8.238, 4.326, 18.682], [2.906, 1.881, 20.854], [8.984, 1.2, 13.668], [5.175, 7.371, 15.934], [5.106, 7.012, 18.734], [1.781, 4.497, 15.738], [2.298, 7.106, 18.983], [7.458, 6.917, 15.931], [4.706, 4.33, 14.366], [5.525, 2.385, 12.149], [9.502, 7.266, 16.658], [0.526, 5.166, 17.198]]}, "run_times": ["melt and quench of 2 cells with the learned potential PET-MAD, 64 runs (168 atoms): 2,185 to 7,542 s each on 4 vCPUs (AMD EPYC, Intel Xeon).", "r²SCAN relaxation, 117 runs (168 atoms): 182 to 1,627 s each on 16 vCPUs (AMD EPYC, Intel Xeon).", "HSE06 single point, 3 runs (168 atoms): 560 to 1,955 s each on 16 vCPUs (AMD EPYC, Intel Xeon)."]}